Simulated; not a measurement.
{"formula": "Ni2ZrSn", "space_group": "Fm-3m", "property": "vacancy", "of": {"defect": "Sn vacancy", "ends_as": "Ni on Sn's site beside a vacancy of Ni", "charge": 0}, "method": {"name": "r²SCAN supercell, relaxed in a fixed cell", "program": "dft", "known_error": "In 25 pure metals the vacancy's energy was 0.3 eV from the measured one on average and up to 1.1 eV off; no alloy or metallic compound was checked, and of magnetic compounds only two oxides, whose O vacancies were 0.3 and 0.9 eV too high."}, "notes": ["It is in a supercell of 64 atoms that repeats every 10.8 Å.", "In the compound the chemical potential of Sn is at most its element's, and wherever it is lower, the vacancy costs less by as much.", "The values leave out spin–orbit coupling.", "The remaining notes are on the crystal's structure and ground state.", "A real form can lie above another if it is made at high pressure or temperature. DFT can also misrank two forms, as r²SCAN puts rutile above anatase, and hcp Co above bcc."], "structure": {"cell": {"a": 6.264}, "sites": [["Ni", "8c", 0.25, 0.25, 0.25], ["Zr", "4a", 0, 0, 0], ["Sn", "4b", 0.5, 0.5, 0.5]], "relaxed_in": "r²SCAN", "starting_structure": "a measured one from the Crystallography Open Database"}, "values": {"formation_energy_with_its_atom_put_in_its_element_eV": 1.51, "the_same_with_no_atom_moved_eV": 3.63, "element_as": "grey Sn (space group Fd-3m)", "change_of_net_moment_muB": 0.0}, "ground_state": {"method": "r²SCAN", "program": "dft", "energy_above_hull_meV_per_atom": 76, "magnetic_order": "none"}, "notes_on_the_results": {"notes": ["Relaxing moves the nearest atoms: 8 Ni by between 2.58 Å inwards and 0.30 Å outwards; 6 Zr by 0.21 Å inwards on average. One Ni atom moves into the empty site and leaves its own, so the defect is an antisite beside a vacancy of Ni. The distances that shorten by 0.4 Å or more, to under 3.6 Å, are 3 Ni–Zr from 5.19 to 2.86 Å, 3 Ni–Ni from 4.43 to 2.74 Å and 1 Ni–Ni from 5.42 to 2.88 Å.", "A learned potential (PET-OMat) gave DFT its first guess. It also pushed the atoms around this vacancy to look for other minima, and the lowest that it reached in that way led DFT to the form that counts. Such a search can miss a still lower one. Also relaxed: the same site from the undistorted crystal, 1.48 eV higher (its largest move is Ni's 0.39 Å and its shortest new contact is Ni–Ni at 2.68 Å). That comparison is only on the relaxation's coarser k-points.", "The remaining notes are on the crystal's structure and ground state.", "Another structure of this formula, one from Alexandria in space group P6_3/mmc, lies 31 meV per atom below the crystal."]}, "run_times": {"this_property": ["The learned potential PET-OMat, relaxations of a supercell with a vacancy (63 atoms, 1 defect position): 56 s on 16 vCPUs (Intel Xeon).", "r²SCAN relaxation in a fixed cell, 3 runs (3×3×3 k-mesh): from 41 s (63 atoms, 11 steps) to 85 s (63 atoms, 5 steps) on 16 vCPUs (Intel Xeon), summing to 3.5 min.", "r²SCAN single point, 6 runs (63 atoms): from 14 s (3×3×3 k-mesh) to 5.3 min (6×6×6 k-mesh) on 16 vCPUs (Intel Xeon), summing to 11 min.", "r²SCAN single point, 2 runs (4 atoms): 6 s (432 k-points) and 12 s (3,456 k-points) on 4 vCPUs (Intel Xeon).", "Together these used 4.2 vCPU-hours.", "Its runs, timed or not, include those on the perfect crystal, but not any shared ones behind its element's energy."]}}